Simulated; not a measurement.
{"formula": "BiMgMnO6", "space_group": "P-1", "property": "dielectric response", "method": {"name": "r²SCAN+U (U = 1.7 eV on Mn) finite displacements for the vibrations and the Born charges, by forces and Berry phases, and HSE06 perturbation theory for the electronic permittivity, at 0 K, in its magnetic order", "program": "dft", "known_error": "In our tests of this method on magnetic insulators in which HSE06 gave a value, most of them with a U, the electronic permittivity was typically 5% from the measured one (12 crystals, whose mean errors reached 10%), and the static one typically 7% (15, many measured at room temperature, whose mean errors reached 21%)."}, "notes": ["Perturbation theory here doesn't take r²SCAN with spin, so the electronic permittivity is HSE06's, on the same structure.", "The indices and the reflectance, at normal incidence, hold well below the gap and above the vibrations, and the polarisability is by Clausius and Mossotti's relation. A single permittivity is a mean over directions, and the single index and the reflectance follow from the mean electronic permittivity. The principal indices are listed lowest first, and the birefringence is their spread.", "Tensors have x along a and y in the plane of a and b, and a Born tensor is that of the atom at its site's listed position, with a row for each direction of the field. An element's sites are numbered in the structure's order.", "The listed frequencies are harmonic, at Γ and transverse, with each degenerate set given once. Stability away from Γ wasn't calculated.", "The values leave out spin–orbit coupling.", "The remaining notes are on the crystal's structure and ground state.", "r²SCAN can choose the wrong magnetic order, or give one to a crystal that really has none."], "caution": "Some of these results are doubtful; see the notes after them.", "values": {"static_permittivity": 32.9, "electronic_permittivity": 10.8, "ionic_permittivity": 22.1, "refractive_index": 3.28, "principal_refractive_indices": [2.449, 2.503, 4.472], "birefringence": 2.023, "reflectance_below_the_gap": 0.284, "electronic_polarisability_Å3_per_formula_unit": 18.5, "static_permittivity_tensor": [[16.1, 0.8, 3.8], [0.8, 17.6, 8.9], [3.8, 8.9, 64.9]], "electronic_permittivity_tensor": [[6.52, 0.45, 2.07], [0.45, 7.05, 3.5], [2.07, 3.5, 18.7]], "born_charges_e": [{"site": "Bi1", "mean": 5.24, "tensor": [[5.04, -0.35, 0.38], [-0.28, 5.27, 0.33], [-2.01, -2.14, 5.42]]}, {"site": "Bi2", "mean": 5.3, "tensor": [[5.91, -0.09, 0.04], [-0.12, 5.29, 0.27], [-0.28, -1.58, 4.72]]}, {"site": "Mg1", "mean": 2.55, "tensor": [[2.09, 0.6, 0.76], [0.22, 2.97, -0.31], [0.67, 2.47, 2.58]]}, {"site": "Mg2", "mean": 2.27, "tensor": [[2.58, 0.08, 0.13], [-0.01, 2.32, -0.27], [0.8, 0.38, 1.9]]}, {"site": "Mg3", "mean": 2.33, "tensor": [[2.43, 0.19, -0.5], [0.35, 2.59, 0.22], [0.88, 1.41, 1.98]]}, {"site": "Mn1", "mean": 3.16, "tensor": [[3.82, -0.99, 0.18], [-0.22, 3.27, -0.39], [-2.13, -5.38, 2.38]]}, {"site": "Mn2", "mean": 4.41, "tensor": [[4.72, 0.02, 0.24], [-0.43, 4.45, 0.61], [-1.34, -1.34, 4.07]]}, {"site": "O1", "mean": -1.95, "tensor": [[-1.57, -0.37, -0.6], [0.17, -3.02, -0.27], [1.14, -0.95, -1.27]]}, {"site": "O2", "mean": -2.27, "tensor": [[-2.84, -0.28, 0.56], [-0.32, -1.67, -0.45], [0.43, -0.51, -2.3]]}, {"site": "O3", "mean": -1.14, "tensor": [[-0.7, 0.56, 0.4], [0.93, -1.62, 0.34], [2.84, 1.68, -1.1]]}, {"site": "O4", "mean": -2.2, "tensor": [[-2.86, -0.34, -0.17], [-1.01, -2.18, -0.61], [-1.78, 0.15, -1.56]]}, {"site": "O5", "mean": -1.99, "tensor": [[-1.72, 0.77, -0.54], [0.62, -2.51, 0.53], [-0.15, 1.24, -1.76]]}, {"site": "O6", "mean": -0.76, "tensor": [[-2.16, 0.59, -0.35], [-0.2, -0.32, 1.22], [-0.23, 3.73, 0.22]]}, {"site": "O7", "mean": -2.09, "tensor": [[-2.26, 0.42, 0.62], [0.12, -0.92, -0.55], [0.45, 2.22, -3.1]]}, {"site": "O8", "mean": -2.19, "tensor": [[-1.64, 0.22, -0.58], [0.43, -2.93, 0.37], [-0.56, -0.39, -2.01]]}, {"site": "O9", "mean": -2.37, "tensor": [[-2.3, -0.36, -0.7], [-1.01, -2.44, -0.6], [-1.14, -0.2, -2.37]]}, {"site": "O10", "mean": -2.38, "tensor": [[-1.87, -0.88, -0.15], [-0.11, -2.94, -0.9], [0.14, -1.33, -2.34]]}, {"site": "O11", "mean": -1.66, "tensor": [[-1.43, 0.63, -0.04], [1.08, -1.65, 0.21], [2.33, 1.59, -1.89]]}, {"site": "O12", "mean": -1.86, "tensor": [[-2.93, -0.08, 0.74], [-0.11, -1.31, -0.05], [0.69, 0.39, -1.33]]}], "infrared_active_frequencies_cm-1": [69, 88, 105, 121, 129, 142, 149, 171, 192, 196, 208, 212, 229, 234, 240, 254, 256, 267, 284, 297, 301, 319, 320, 323, 330, 332, 346, 353, 355, 376, 417, 421, 423, 441, 451, 459, 480, 486, 494, 499, 514, 518, 536, 545, 558, 569, 571, 581, 595, 614, 630, 641, 643, 661], "permittivity_that_each_adds": [1.09, 1.11, 8.04, 0.12, 0.23, 0.52, 0.32, 0.11, 0.16, 0.17, 0.61, 0.18, 2.52, 0.09, 0.04, 0.04, 0.23, 0.13, 0.38, 0.25, 0.63, 0.01, 0.01, 0.3, 0.06, 0.44, 0.59, 0.04, 0.0, 0.0, 0.42, 0.06, 0.73, 0.51, 0.05, 0.26, 0.01, 0.04, 0.01, 0.03, 0.12, 0.78, 0.01, 0.01, 0.14, 0.05, 0.05, 0.3, 0.1, 0.01, 0.02, 0.0, 0.01, 0.01], "other_optical_frequencies_cm-1": [58, 78, 87, 90, 93, 122, 147, 161, 177, 197, 205, 230, 244, 245, 259, 263, 273, 294, 297, 299, 321, 338, 343, 356, 362, 370, 387, 432, 438, 441, 449, 458, 461, 477, 485, 493, 506, 514, 520, 527, 548, 553, 564, 577, 589, 608, 612, 636, 639, 651, 660], "highest_polar_longitudinal_frequency_cm-1": 673}, "structure": {"cell": {"a": 5.194, "b": 9.063, "c": 9.821, "alpha": 65.13, "beta": 75.72, "gamma": 89.09}, "sites": [["Bi", "2i", 0.1127, 0.4565, 0.7543], ["Bi", "2i", 0.3759, 0.0381, 0.2532], ["Mg", "1a", 0, 0, 0], ["Mg", "1e", 0.5, 0.5, 0], ["Mg", "2i", 0.251, 0.2502, 0.5015], ["Mn", "2i", 0.1382, 0.789, 0.7493], ["Mn", "2i", 0.3726, 0.7112, 0.2508], ["O", "2i", 0.0139, 0.6978, 0.6369], ["O", "2i", 0.0151, 0.6535, 0.37], ["O", "2i", 0.0363, 0.9998, 0.6207], ["O", "2i", 0.2143, 0.8918, 0.8646], ["O", "2i", 0.2275, 0.5831, 0.8687], ["O", "2i", 0.23, 0.2674, 0.1237], ["O", "2i", 0.267, 0.235, 0.8789], ["O", "2i", 0.2785, 0.9163, 0.1303], ["O", "2i", 0.2907, 0.6129, 0.1307], ["O", "2i", 0.4685, 0.8004, 0.3724], ["O", "2i", 0.4735, 0.5026, 0.3807], ["O", "2i", 0.4894, 0.8458, 0.6296]], "relaxed_in": "r²SCAN", "starting_structure": "a calculated one from the Alexandria database"}, "ground_state": {"method": "r²SCAN", "program": "dft", "energy_above_hull_meV_per_atom": 193, "magnetic_order": "ferrimagnetic"}, "notes_on_the_results": {"notes": ["For one entry of the Born tensor of the site Mn1, r²SCAN+U, on its own structure, gives −5.38 e and HSE06 gives −8.84 e. So large a difference is rare in our runs, and either calculation's Born charges may be far off, as may any figure that rests on them.", "In r²SCAN the gap is under 0.3 eV, so the crystal was relaxed again in r²SCAN+U, with a U of 1.7 eV on Mn. These results are for that crystal, and the structure that is given is the one from which it began. The new cell is 0.3% larger, and its gap on the k-mesh is 0.46 eV.", "Of the 22.1 that the ions add to the mean permittivity, 8.04 comes from the vibration at 105 cm⁻¹ (kinetic energy 44% O, 21% Bi, 18% Mn and 17% Mg) and 2.52 from that at 229 cm⁻¹ (54% O, 24% Mg and 16% Bi). The lowest vibration that adds 0.1 or more is at 69 cm⁻¹ (84% Bi and 11% O), and adds 1.09. The polar vibrations' mean frequency, weighted by what each adds and taken over inverse squares, is 130 cm⁻¹.", "The lowest optical vibration's kinetic energy is 84% Bi and 10% O, and the highest one's 98% O.", "Where the gap without exact exchange is narrow or closed, as it is here, HSE06's electronic permittivity can be far off.", "The structure's symmetry forbids piezoelectricity.", "A comparison in PBEsol, with a U of 3.9 eV on Mn, on the crystal relaxed again, gave no result. In PBEsol+U the crystal has no gap, so it screens a steady field completely. That relaxation, and any run in PBEsol with phonons or Berry phases, count in this record's times, but not in its values.", "The remaining notes are on the crystal's structure and ground state.", "The crystal's relaxation began in space group P-31c with 18 atoms in the primitive cell, and didn't keep that symmetry.", "Against the structure on which the magnetic orders were first compared, the lowest one's relaxation strains the crystal by up to 3.4% and shifts atoms by up to 0.14 Å.", "The ground state's band edges weren't searched for again with spin–orbit coupling, so its gap with that may be too wide.", "Without a U, the gap in r²SCAN of a compound with moments on an open d shell can be several times too narrow."]}, "run_times": {"this_property": ["r²SCAN+U single point, 8 runs (36 atoms, spin-polarised): from 12 s (36 k-points) to 1.7 min (112 k-points) on 16 vCPUs, summing to 6.5 min.", "r²SCAN+U search for the lowest filling of the orbitals (36 atoms, 12 k-points, spin-polarised, light settings): 10 s on 16 vCPUs (AMD EPYC).", "r²SCAN+U relaxation (36 atoms, 54 k-points, spin-polarised, 10 steps): 54 s on 16 vCPUs (AMD EPYC).", "r²SCAN+U single point with band energies, 3 runs (36 atoms, 112 k-points, spin-polarised): from 98 s (bands at 15 k-points) to 2.2 min (bands at 52 k-points) on 16 vCPUs (Intel Xeon), summing to 5.7 min.", "r²SCAN+U finite-difference Γ-point phonons with their ground state (36 atoms, 112 k-points, spin-polarised): 73 min on 16 vCPUs (AMD EPYC).", "r²SCAN+U single point with Berry-phase polarisation, 109 runs (36 atoms, 112 k-points, spin-polarised): 53 s to 6.6 min each on 16 vCPUs, summing to 4.4 h.", "HSE06 single point (36 atoms, 24 k-points, spin-polarised): 28 min on 16 vCPUs (Intel Xeon).", "HSE06 DFPT permittivity and Born charges with their ground state (36 atoms, 24 k-points, further k-points of its own for the field's response, spin-polarised): 50 min on 32 vCPUs (Intel Xeon).", "PBEsol+U single point, 7 runs (36 atoms, spin-polarised): from 10 s (36 k-points) to 2.1 min (240 k-points) on 16 vCPUs, summing to 4.5 min.", "PBEsol+U search for the lowest filling of the orbitals (36 atoms, 12 k-points, spin-polarised, light settings): 47 s on 4 vCPUs (Intel Xeon).", "PBEsol+U relaxation, 2 runs (36 atoms, spin-polarised): 1.8 min (96 k-points, 7 steps) and 1.8 min (54 k-points, 11 steps) on 16 vCPUs (Intel Xeon).", "PBEsol+U single point with band energies, 2 runs (36 atoms, 240 k-points, spin-polarised): 99 s (bands at 29 k-points) and 2.8 min (bands at 343 k-points) on 16 vCPUs (Intel Xeon).", "Together these used 131 vCPU-hours."]}}